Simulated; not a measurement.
{"formula": "C5H4O3", "space_group": "P2_12_12_1", "property": "relaxed structure and formation energy", "method": {"name": "r²SCAN+rVV10", "program": "dft", "known_error": "On molecular and organic crystals with hydrogen in our tests, none with a Hubbard U, it put 14 formation energies 0.1 eV per atom below their measured enthalpies, and made volumes 5% too small, on average. Its competing phases and elements may have used any of our builds. Put on one zero, their energies agreed within 0.13 meV per atom in nine of ten, but about one magnetic run in fifty ended in another state."}, "notes": ["A learned potential took the relaxation's first steps, and DFT finished it. No distortion of lower symmetry was looked for, except any that an order of spins or orbitals brings, so the crystal may be unstable against one.", "The hull is built from a list of measured and predicted phases of these elements, in the same method. Most of those were relaxed by a learned potential and then loosely by DFT, which in a few left the potential's cell as it was.", "The formation energy leaves out zero-point energy, which matters with so much hydrogen.", "The cohesive energy is relative to free atoms, and not to free molecules.", "An organic compound can lie far above the hull and still keep, since its bonds change only over high barriers.", "The groups are judged by their atoms' distances, and leave out bonds to metals.", "A label such as C1 counts that element's sites, in the structure's order.", "The formation energy is relative to graphite, H₂ molecules and O₂ molecules.", "In a crystal of molecules, the gap in r²SCAN+rVV10 was typically 35 to 45% narrower than by G₀W₀ in our tests."], "structure": {"cell": {"a": 5.38, "b": 7.132, "c": 12.126}, "sites": [["C", "4a", 0.0055, 0.0946, 0.0342], ["C", "4a", 0.1083, 0.0879, 0.539], ["C", "4a", 0.133, 0.8912, 0.1987], ["C", "4a", 0.142, 0.2322, 0.7059], ["C", "4a", 0.1582, 0.9796, 0.0875], ["H", "4a", 0.0355, 0.3071, 0.2921], ["H", "4a", 0.0476, 0.1408, 0.9512], ["H", "4a", 0.1646, 0.6426, 0.4279], ["H", "4a", 0.1383, 0.9897, 0.2678], ["O", "4a", 0.0032, 0.7109, 0.8866], ["O", "4a", 0.0086, 0.0542, 0.4526], ["O", "4a", 0.0783, 0.3377, 0.7777]], "relaxed_in": "r²SCAN+rVV10", "before_relaxation": {"source": "a measured one from the Crystallography Open Database", "space_group": "P2_12_12_1", "cell": {"a": 5.485, "b": 7.35, "c": 12.187}, "sites": [["C", "4a", 0.0202, 0.0912, 0.036], ["C", "4a", 0.1033, 0.0887, 0.5402], ["C", "4a", 0.1393, 0.8894, 0.1986], ["C", "4a", 0.14, 0.2309, 0.7058], ["C", "4a", 0.1656, 0.9775, 0.0883], ["H", "4a", 0.0127, 0.3171, 0.2972], ["H", "4a", 0.0626, 0.1335, 0.9648], ["H", "4a", 0.1269, 0.6309, 0.4305], ["H", "4a", 0.139, 0.9814, 0.2579], ["O", "4a", 0.0041, 0.7098, 0.8862], ["O", "4a", 0.0061, 0.0564, 0.4547], ["O", "4a", 0.08, 0.3339, 0.7766]]}}, "values": {"formation_energy_eV_per_atom": -0.46, "energy_above_hull_meV_per_atom": 247, "cohesive_energy_eV_per_atom": 5.16, "band_gap_eV": 3.94, "gap_is_direct": true, "least_direct_gap_eV": 3.94, "density_g_per_cm3": 1.6, "volume_Å3_per_atom": 9.69, "magnetic_order": "none", "covalent_groups_of_non_metals_per_formula_unit": {"C5H4O3": 1}, "dimensions_of_bonding": 0, "is_polar": false, "nearest_neighbours_Å": {"C–H": 1.08, "C–O": 1.2, "C–C": 1.33}, "neighbours": {"C1": "2 H at 1.08 Å (118° apart) and 1 C at 1.33 Å", "C2 and C4": "2 O (1 at 1.20 and 1 at 1.38 to 1.39 Å) and 1 C at 1.47 to 1.50 Å", "C3": "2 H at 1.09 Å (107° apart) and 2 C at 1.49 and 1.50 Å (C–C–C 103°)", "C5": "3 C (1 at 1.33, 1 at 1.47 and 1 at 1.49 Å)", "H1, H2, H3 and H4": "1 C at 1.08 to 1.09 Å", "O1": "2 C at 1.38 and 1.39 Å (111° apart)", "O2 and O3": "1 C at 1.20 Å"}, "lowest_mixture_of_other_formulas": [{"formula": "H2O", "space_group": "R-3", "share_of_atoms": 0.5, "formation_energy_eV_per_atom": -1.067, "structure_is_from": "the Materials Project"}, {"formula": "C", "share_of_atoms": 0.375}, {"formula": "CO2", "space_group": "Pa-3", "share_of_atoms": 0.125, "formation_energy_eV_per_atom": -1.384, "structure_is_from": "the Materials Project"}], "energy_above_that_mixture_meV_per_atom": 247}, "measured": ["Measured at 100 K: a = 5.485 Å, b = 7.350 Å and c = 12.187 Å (Beginn et al., Acta Crystallographica E, 2013; COD 2237472). The relaxed volume is 5.3% smaller. In the measured cell, the relaxed fractional coordinates put every atom but H within 0.09 Å of its measured place, and every H within 0.23 Å. A measured place of H is often rough, above all where it was found with X-rays, which hardly see H and put it too near the atom that it is bonded to.", "Measured: volume 10.24 Å³/atom (100 K, diffraction)."], "notes_on_the_results": {"notes": ["Its volume ends 5% smaller than in the measured structure from which it began. The calculation leaves out thermal and zero-point expansion.", "The strongest bonds, judged by their lengths, form separate C₅H₄O₃ groups, and the shortest contact between those is H–H at 2.21 Å. Between atoms other than H it is O–O at 3.00 Å.", "Another structure of this formula, a measured one (COD 2004501) in space group P2_1/c, made of separate C₅H₄O₃ molecules whose atoms are bonded differently, lies 3 meV per atom above the crystal, which counts as a tie, and its volume is about 3% smaller.", "The relaxed crystal is itself among the listed phases, and the Materials Project or the COD lists a sample in its space group.", "No moments survive from a start with parallel spins.", "The band gap is direct, at a point near k = (0.47, 0.03, 0.06). Here k is in the reciprocal axes of the conventional cell."]}, "run_times": {"relaxation_and_ground_state": ["The learned potential PET-MAD, first guess at the structure, which DFT may not use (48 atoms): 18 s on 4 vCPUs (AMD EPYC).", "r²SCAN+rVV10 single point (48 atoms, 16 k-points, spin-polarised): 8 s on 16 vCPUs (AMD EPYC).", "r²SCAN+rVV10 relaxation, 2 runs (48 atoms): 10 s (80 k-points, 2 steps) and 18 s (16 k-points, 15 steps) on 16 vCPUs (AMD EPYC).", "r²SCAN+rVV10 single point with band energies, 3 runs (48 atoms, 24 k-points): from 5 s (bands at 6 k-points) to 37 s (bands at 62 k-points) on 16 vCPUs, summing to 57 s.", "Together these used 26 vCPU-minutes."]}}